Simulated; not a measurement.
{"formula": "NbFePt4", "space_group": "C2/m", "property": "orbital make-up of the electronic states", "method": {"name": "r²SCAN, with Löwdin's projections of the states", "program": "our DFT code", "known_error": "In our tests on 61 crystals, our DFT code and VASP agreed within 0.05 eV on a centre and 1 point on a share nine times in ten, but another choice of orbitals often changes a share by 10 to 60% of itself, and typically moves a centre by 0.1 eV, or by 0.3 for an early metal's d and 0.7 for a metal's p."}, "notes": ["Our DFT code projects the states on free atoms' orbitals, made orthogonal by Löwdin's method, and our own script averages over energy, so counts and shares are approximate.", "A shell's centre is the mean energy of the middle 80% of its filled states, over all its element's atoms, and its marks are the means around their 10% and 90% points. Its count includes its share of the bonds, so a formally empty shell has one too.", "Energies are from the Fermi level, and states are counted down to −12 eV, or −17 for Nb 4d. A shell may have gaps between its marks, so its centre is a mean and needn't be a level. Weight in a distant band can pull a mark far out, and the centre too.", "Densities of states are of both spins, and are converged to about 5%, except beside narrow peaks and in dips. Those at the Fermi level are averaged over about 0.1 eV, so beside a steep edge they take in its tail.", "The rest of the states lies in shells that aren't named, such as most elements' outer s, or in no orbital, as between the atoms. Most metals' empty p shells aren't projected on, so their neighbours' counts and shares take in part of that weight.", "These states are calculated without spin–orbit coupling, which would split Pt 5d.", "The remaining notes are on the crystal's structure and ground state.", "r²SCAN puts the magnetic metals Cr, Fe and Co too low in energy beside many of their compounds, so one that has been made can seem unstable, most of all where that element is among its competing phases.", "r²SCAN can give a metal moments that are too large, or that the real one lacks, and can choose the wrong order."], "caution": "The crystal's structure or ground state is in some doubt; see the notes after the results.", "values": {"filled_shells": {"Nb 4d": {"electrons_per_atom": 4.1, "centre_eV": -3.28, "lower_mark_eV": -6.3, "upper_mark_eV": -0.6}, "Fe 3d": {"electrons_per_atom": 6.5, "centre_eV": -3.34, "lower_mark_eV": -5.4, "upper_mark_eV": -0.9}, "Pt 5d": {"electrons_per_atom": 8.9, "centre_eV": -3.64, "lower_mark_eV": -6.0, "upper_mark_eV": -1.1}}, "states_at_the_fermi_level_per_eV_per_atom": 0.55, "mean_states_per_eV_per_atom_in_ranges_from_the_fermi_level": {"−1.5 to 0 eV": 0.98, "−0.3 to 0 eV": 0.61, "0 to 0.3 eV": 0.58, "0 to 1.5 eV": 0.67}, "shares_at_the_fermi_level_percent": {"Pt 5d": 37, "Fe 3d": 23, "Nb 4d": 22, "the rest": 18}, "states_at_the_fermi_level_per_eV_per_atom_of_its_element": {"Nb 4d": 0.73, "Fe 3d": 0.75, "Pt 5d": 0.31}}, "structure": {"cell": {"a": 4.769, "b": 8.467, "c": 4.769, "beta": 109.04}, "sites": [["Nb", "2a", 0, 0, 0], ["Fe", "2d", 0, 0.5, 0.5], ["Pt", "4g", 0, 0.3375, 0], ["Pt", "4h", 0, 0.1627, 0.5]], "relaxed_in": "r²SCAN", "starting_structure": "a calculated one from the Alexandria database"}, "ground_state": {"method": "r²SCAN", "program": "our DFT code", "energy_above_hull_meV_per_atom": 81, "magnetic_order": "ferromagnetic", "kind_of_order_is_decided_in_this_method": false}, "notes_on_the_results": {"notes": ["Within 1.5 eV of the Fermi level the density of states, per eV and atom and averaged over about 0.1 eV, is highest (1.43) at −1.40 eV. Within 1.5 eV of the Fermi level it is lowest (0.42) at +0.60 eV.", "The remaining notes are on the crystal's structure and ground state.", "The magnetic order is undecided, since the lowest states are too close to rank with confidence."]}, "run_times": {"this_property": ["Our DFT code, r²SCAN single point with density of states (6 atoms, 648 k-points, 4,335-point k-mesh for the density of states, spin-polarised): 99 s on 16 vCPUs (Intel Xeon)."]}}